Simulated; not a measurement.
{"formula": "Cs12NbIn6As9", "space_group": "P-1", "property": "Bader charges", "method": {"name": "r²SCAN+rVV10, with Bader's analysis of the density", "program": "our DFT code", "known_error": "In our tests on over 100 crystals, our DFT code's and VASP's mean charges of an element differed by 0.01 e in the median, and by about 0.3 e at most, in perchlorates, where our DFT code's match a calculation with all the electrons."}, "notes": ["Sites are numbered by element in the order of the structure's list, and are given only where an element's atoms differ by 0.05 e or more.", "A Bader charge is not an oxidation state: in a salt it's usually smaller, and in an alloy it also counts how the atoms share the space.", "Our own script averages the atoms' charges, and gives any maximum of the density on a bond between two like atoms of a non-metal or metalloid to those atoms."], "caution": "The crystal's structure or ground state is in some doubt; see the notes after the results.", "structure": {"cell": {"a": 9.468, "b": 9.527, "c": 25.178, "alpha": 86.7, "beta": 87.05, "gamma": 63.95}, "sites": [["Cs", "1a", 0, 0, 0], ["Cs", "1b", 0, 0, 0.5], ["Cs", "2i", 0.0556, 0.4486, 0.3059], ["Cs", "2i", 0.1493, 0.1154, 0.7427], ["Cs", "2i", 0.1774, 0.735, 0.132], ["Cs", "2i", 0.2061, 0.5396, 0.534], ["Cs", "2i", 0.2471, 0.1898, 0.936], ["Cs", "2i", 0.2926, 0.6358, 0.7487], ["Cs", "2i", 0.3318, 0.0553, 0.568], ["Cs", "2i", 0.3799, 0.2957, 0.1798], ["Cs", "2i", 0.4604, 0.7399, 0.984], ["Cs", "2i", 0.4707, 0.1844, 0.8142], ["Cs", "2i", 0.4757, 0.3772, 0.3841], ["Nb", "2i", 0.2414, 0.0562, 0.3875], ["In", "2i", 0.0543, 0.1571, 0.1595], ["In", "2i", 0.0799, 0.3806, 0.0592], ["In", "2i", 0.1261, 0.766, 0.3767], ["In", "2i", 0.1739, 0.0039, 0.266], ["In", "2i", 0.3011, 0.5587, 0.8953], ["In", "2i", 0.4712, 0.2678, 0.6659], ["As", "2i", 0.0244, 0.9032, 0.6443], ["As", "2i", 0.0511, 0.5213, 0.8414], ["As", "2i", 0.1606, 0.5861, 0.0029], ["As", "2i", 0.198, 0.8796, 0.865], ["As", "2i", 0.2095, 0.2558, 0.4461], ["As", "2i", 0.2853, 0.0803, 0.0827], ["As", "2i", 0.2981, 0.6807, 0.2775], ["As", "2i", 0.3683, 0.7886, 0.4334], ["As", "2i", 0.4149, 0.0571, 0.3084]], "relaxed_in": "r²SCAN+rVV10", "starting_structure": "a measured one from the Crystallography Open Database"}, "values": {"mean_charges_e": {"Cs": 0.7, "Nb": 1.25, "In": 0.27, "As": -1.25}, "charges_of_unlike_sites_e": {"Cs1": 0.69, "Cs2": 0.68, "Cs3": 0.71, "Cs4": 0.7, "Cs5": 0.7, "Cs6": 0.74, "Cs7": 0.69, "Cs8": 0.69, "Cs9": 0.71, "Cs10": 0.71, "Cs11": 0.69, "Cs12": 0.68, "Cs13": 0.71, "In1": 0.47, "In2": 0.65, "In3": 0.09, "In4": 0.29, "In5": 0.06, "In6": 0.05, "As1": -1.23, "As2": -1.26, "As3": -1.19, "As4": -1.32, "As5": -1.3, "As6": -1.28, "As7": -1.28, "As8": -1.21, "As9": -1.22}, "mean_basin_volumes_Å3": {"Cs": 38.5, "Nb": 16.6, "In": 30.5, "As": 39.7}}, "ground_state": {"method": "r²SCAN+rVV10", "program": "our DFT code", "energy_above_hull_meV_per_atom": 0, "magnetic_order": "none"}, "notes_on_the_results": {"notes": ["The remaining notes are on the crystal's structure and ground state.", "At its size, the gap in r²SCAN+rVV10 is typically 20 to 40% too narrow, by our tests, and can be under half the real one."]}, "run_times": {"this_property": ["Our DFT code, r²SCAN+rVV10 single point with Bader charges (56 atoms, 24 k-points): 1.9 min on 16 vCPUs (AMD EPYC)."]}}